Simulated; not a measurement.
{"material": "amorphous Si₅₆La₃₀Ti₁₄ oxide", "nominal_atomic_percent": {"La": 10.53, "O": 64.91, "Si": 19.65, "Ti": 4.91}, "how_its_cells_were_made": "The learned potential PET-MAD-S 1.6 cooled 6 melts of about 98 atoms (starting temperature 3700 to 4400 K) at 81 to 97 K/ps, with its pressure corrected to DFT's, to 45% of their starting temperature, and then to 300 K in a few ps. VASP, in r²SCAN+rVV10 without spin, then relaxed each glass's atoms and volume at 0 K. Springs kept the hot anions from pairing. So fast a quench leaves more disorder than a real glass has, and the composition may really crystallise or unmix.", "cell": "Number 5 of 6. One cell's values scatter about the glass's.", "atoms_in_the_cell": {"La": 10, "O": 65, "Si": 20, "Ti": 5}, "structure": {"method": "A learned potential's quench, last relaxed in r²SCAN+rVV10 by our DFT code.", "cubic_cell_side_angstrom": 11.197, "positions_angstrom": {"La": [[0.07, 6.67, 7.91], [3.4, 4.27, 10.55], [11.17, 0.3, 7.79], [0.5, 5.96, 0.66], [10.25, 0.58, 4.31], [3.19, 2.14, 2.55], [8.8, 10.59, 0.08], [6.34, 2.44, 0.14], [6.9, 8.2, 3.04], [5.62, 4.74, 3.44]], "O": [[3.52, 7.09, 0.37], [3.9, 9.73, 7.25], [7.74, 8.75, 9.57], [4.57, 5.52, 9.18], [2.24, 5.91, 2.14], [7.54, 3.85, 10.07], [8.5, 6.36, 10.43], [0.36, 2.3, 5.08], [8.2, 10.55, 7.88], [10.46, 3.99, 11.18], [6.05, 7.21, 10.85], [8.58, 1.63, 0.7], [5.17, 8.4, 5.24], [6.52, 11.17, 11.19], [9.87, 6.02, 1.8], [10.74, 9.81, 5.67], [2.81, 8.46, 2.58], [10.55, 4.6, 6.2], [1.9, 0.41, 6.51], [1.38, 1.01, 1.15], [6.2, 10.62, 2.6], [10.4, 10.79, 1.84], [8.22, 1.34, 3.34], [0.68, 5.22, 4.08], [9.64, 4.86, 8.7], [5.13, 6.55, 6.88], [4.63, 3.7, 1.23], [7.14, 5.72, 8.26], [8.93, 8.83, 4.02], [2.82, 6.48, 5.09], [8.11, 3.73, 2.1], [8.04, 8.49, 0.88], [1.86, 9.82, 9.1], [3.29, 4.1, 3.97], [7.29, 6.03, 2.3], [1.86, 4.27, 6.17], [2.53, 9.24, 5.07], [6.91, 1.67, 7.89], [1.49, 10.63, 3.08], [4.92, 9.23, 0.84], [1.22, 9.6, 0.54], [4.37, 0.73, 1.19], [0.06, 1.9, 10.09], [0.38, 8.35, 3.65], [4.19, 8.63, 9.55], [0.29, 2.73, 7.72], [4.42, 1.45, 7.08], [10.43, 2.41, 2.37], [9.16, 5.03, 4.03], [5.68, 2.33, 3.4], [1.67, 3.52, 0.94], [2.48, 7.71, 7.61], [4.78, 6.77, 2.7], [9.68, 8.24, 7.88], [1.1, 4.87, 9.47], [0.53, 7.71, 10.05], [6.88, 6.52, 4.89], [5.51, 3.89, 7.24], [4.87, 2.58, 9.45], [4.26, 0.41, 4.46], [6.91, 0.29, 5.62], [10.4, 7.03, 5.44], [7.17, 8.31, 6.97], [9.27, 1.17, 6.52], [10.67, 10.23, 9.83]], "Si": [[4.68, 8.05, 10.95], [8.83, 2.25, 2.16], [1.81, 9.11, 3.63], [6.24, 7.41, 6.02], [5.42, 2.39, 7.94], [5.44, 10.75, 1.12], [10.46, 5.49, 4.83], [2.2, 5.01, 4.72], [0.78, 10.78, 1.59], [7.79, 0.66, 6.94], [7.6, 7.65, 10.78], [8.24, 8.91, 8.02], [8.68, 5.25, 2.47], [5.57, 5.36, 7.97], [8.17, 5.12, 9.39], [3.35, 7.02, 2.04], [0.73, 9.3, 10.21], [0.48, 3.37, 6.25], [10.33, 8.55, 4.73], [3.1, 8.98, 8.44]], "Ti": [[3.57, 0.12, 6.19], [3.49, 7.94, 5.93], [0.21, 2.5, 0.7], [10.96, 3.66, 9.4], [6.08, 0.73, 4.0]]}}, "density": {"method": "The volume that VASP's r²SCAN+rVV10 gave after the learned potential's quench.", "known_error": "It was 4% from the measured density (root mean square) in 45 oxide glasses and dense films.", "g_per_cm3": 3.82}, "thermal_conductivity": {"method": "Calculated by the harmonic theory of Allen and Feldman, in r²SCAN+rVV10 without spin, by our plane-wave PAW DFT code. That relaxed the cell's atoms again at its volume, to 0.003 eV/Å, and found its force constants by perturbation theory, at 500 eV and Γ. They were interpolated to 4×4×4 wavevectors, with the long-ranged forces of the Born charges. A mode's diffusivity sums its couplings to the others by the heat flux, and we gave that sum's delta function a Gaussian's standard deviation of 1.3 meV, which is four spacings of the lower half of the modes. The modes have Bose–Einstein statistics, and the structure is frozen at every temperature. Anharmonicity, the long free paths of sound waves, any electrons' heat and a film's interfaces are left out.", "known_error": "It usually reads low, and it failed its check on films. For about 55 bulk oxide glasses at room temperature, it gave a median 0.8 of the measured value, and 0.65 to 1.1 for eight in ten. About a quarter of those were measured as diffusivities, which we multiplied by our own heat capacities. For 19 oxide and nitride films the median was 0.8 too, but that range was 0.5 to 1.6, and it predicted the changes between one laboratory's films no better than assuming none. In–Zn and In–Ga–Zn oxides read 0.45 to 0.75, and no oxide of Hf or Zr could be checked. Other temperatures are nearly unchecked, and the cold values can be much lower still, as Si₃N₄'s was at 100 K.", "cautions": ["Some of these results are doubtful; see the notes after them."], "at_300_k_w_per_m_k": 0.708, "along_x_y_and_z_at_300_k_w_per_m_k": [0.667, 0.731, 0.727], "by_temperature_w_per_m_k": {"100 K": 0.375, "150 K": 0.505, "200 K": 0.595, "250 K": 0.66, "300 K": 0.708, "400 K": 0.775, "500 K": 0.816, "600 K": 0.842}, "notes_on_the_results": {"cautions": ["In this cell, some interpolated modes away from Γ are imaginary, and are left out."]}}, "dielectric_response": {"method": "Perturbation theory in r²SCAN+rVV10 by our DFT code, on a shifted 2×2×2 mesh, with the ions' part from the harmonic modes at Γ. One soft mode can dominate that part in a cell.", "known_error": "These weren't themselves checked against measurements. In 356 oxide cells both constants were a median 2% above those of a method in VASP, whose static constant erred by about 25% against measured oxides. That one was 1.6 to 1.8 times too high for five of nine films with much La or Zr, and only 0.4 to 0.6 of the four highest measured constants, those of Nb₂O₅, SrTa₂O₆, LaLuO₃ and a bismuth borate.", "electronic_dielectric_constant": 3.11, "static_dielectric_constant": 13.3, "mean_born_charges_e": {"La": 4.04, "O": -1.99, "Si": 3.41, "Ti": 4.11}}, "run_times": ["r²SCAN+rVV10 relaxation, perturbation theory with a field and Allen–Feldman sums in our DFT code (100 atoms): 519 s on 16 vCPUs (AMD EPYC)."]}